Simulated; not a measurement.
{"title": "Selective deposition: a molecule's loss from a full layer of aniline on wurtzite CoO(0001) with 5.7 bridging OH per nm² (a model of cobalt's native oxide), by H₂O [water]", "notation": "A star marks what is bound to the surface. Where an atom or a bond is called the face's, it may be the layer's.", "scope": "Only a few sorts of loss were searched, and “the by-product” is whatever leaves the layer. No other isomer of what leaves was searched.", "series": [{"series": "Selective deposition: a molecule's loss from a layer of aniline on each surface, by H₂O [water]", "what_changes": "the surface"}, {"series": "Selective deposition: a molecule's loss from a layer of each inhibitor on wurtzite CoO(0001) with 5.7 bridging OH per nm² (a model of cobalt's native oxide), by H₂O [water]", "what_changes": "the inhibitor"}, {"series": "Selective deposition: a molecule's loss from a layer of aniline on wurtzite CoO(0001) with 5.7 bridging OH per nm² (a model of cobalt's native oxide), by each co-reactant", "what_changes": "the co-reactant"}], "method": {"slab": "The slab was cut from the bulk crystal, with 3 bilayers, an OH across each pair of top Co, and H on half of its back's O, so that every Co is Co(II) with four bonds. The whole slab was relaxed, and its lowest bilayer then held. An anneal with a learned potential moved half of the OH to other pairs, which r²SCAN+rVV10 found lower. Its moments are opposed, in the lowest collinear order that a search found, and its lattice is kept hexagonal. It carries a layer of C₆H₆N from aniline, held by N–Co bonds, in place of some of the face's OH (aniline + OH* → C₆H₆N* + H₂O), with 5 in the cell, or 3.6 per nm². Learned potentials proposed that packing, and it's full by our own criterion. For each sort of loss up to three molecules were tried, from the half that the potential finds better held (or the nearest pairs, for a disulfide), and the easiest is given. A weaker one may go sooner, and the last ones later. For this record DFT relaxed all but the 40 held atoms of the slab's 175 (Co₄₈C₃₀H₄₁N₅O₅₁), in a periodic cell of 12.74 by 12.74 Å at 120° (1.40 nm²) that is 30 Å high.", "dft": "Plane-wave PAW DFT in our DFT code, with a cutoff of 540 eV (around which the plane waves fade out), the Γ point alone, Gaussian smearing of 0.01 eV and a dipole correction. Each gas is one molecule in a box, at the same cutoff. Structures were converged on r²SCAN+rVV10's own forces, to 0.03 eV/Å unless a doubt says otherwise, by our optimiser, in which a learned potential only chooses the next point. Each energy is then a single point with a search for lower electronic states, magnetic ones included. That search keeps the slab's magnetic order. The values in HSE06-D3(BJ), optB88-vdW and rev-vdW-DF2 are such single points on r²SCAN+rVV10's structures, and not those methods' own minima or saddles. ωB97M-V was run only where r²SCAN+rVV10 gives the slab a gap of over 1.2 eV in all the states concerned.", "search_for_poses": "The bound state is the lowest unreacted one that the searches for reactions met, so only places near the reacting sites were tried.", "search_for_reactions": "The sorts of reaction were chosen by rule, from the molecule's groups and the face's sites. Each was searched with the potential PET-MAD (PET-MAD-S 1.6, learned from r²SCAN without spin), with D3(BJ) added, from many docked starts at a few sites of each kind, by climbing from half-made bonds and by driving them. DFT followed the likeliest paths of the likeliest sorts, going by their tops and by how firmly their products are held. A product is its own path's unless its outcome says otherwise, and a lower one may lie at another site. A saddle has a negative curvature in DFT, and was followed down on both sides. No barrier was searched for between the gas, the bound state and a path's own start. A lower path, or another reaction altogether, may exist.", "warnings": "The optimiser's points go through the program's interface for dynamics, which can warn of a trajectory's energy whenever the search jumps to an unrelated structure. A real change of electronic state at a given structure shows against its single point, and is then listed as a doubt.", "states": "All of these are r²SCAN+rVV10's, unless a key names another method. An atom's number is its place in the cell, and a bonded neighbour is any atom within about 1.3 times the sum of the covalent radii, which at a saddle can be a mere contact. Energies count from the surface before the step, with any arriving gas far away. An imaginary wavenumber is from DFT's curvature along a direction that the optimiser's model gave, so its size is a lower limit. Atoms' moments are Hirshfeld's. A slab's gap and edges are those of the whole thin slab at its k-points, surface states and underside included, so they aren't the material's own. Where a molecule has no bound empty level, its LUMO is a state of its box. The dipole is the whole cell's, and is positive where its positive end is on top. Lists of vibrations hold the other atoms still, and so can give a smaller imaginary one. Positions are those of the molecule and the atoms that hold it, with the vacuum along +z."}, "known_errors": ["This method's transition states missed our check against measurements: r²SCAN+rVV10 put 18 of 19, mostly of small molecules on silicon and metals, lower against the gas than experiments do, and was off by 0.38 eV on average (76% of their mean size, or 3.7 decades in a rate at 250 °C), and rev-vdW-DF2 by 0.30 eV (59%). A second check judged r²SCAN+rVV10's mean errors by pass marks that we fixed beforehand. Its measurements are mostly of small molecules, and its desorptions mostly of weakly bound ones, near 200 K. The 55 free-energy barriers to desorption from metals were 22% off, mostly too high, which passes, but is no better than guessing one value for all (rev-vdW-DF2 was 30% off, mostly too low, and misses). Without Au and Ag r²SCAN+rVV10's error is 32%, which would miss. The 31 on bare oxides and graphite were 18% off, which passes (rev-vdW-DF2 was 29% off, and misses). The 20 prefactors of desorption were 1.5 decades off, mostly too high, which only just passes, but is no better than guessing one value for all. The 16 free-energy barriers to a first reaction on metals were 26% off, mostly too low, which misses (rev-vdW-DF2 was 26% off, mostly too low, and misses). The 14 free-energy barriers to a layer's decomposition on metals were 51% off, mostly too high, which misses, and is no better than guessing one value for all (rev-vdW-DF2 was 50% off, and misses). The worst was four times too high, in a perfect layer that left its fragments no free site, and 3 more layers gave no value. The 10 chances that a precursor reacts at a collision were 4.2 decades off, too high in 8, which misses, and is no better than guessing one value for all (rev-vdW-DF2 was 4.0 decades off, too high in 8, and misses). About half of those references are our estimates from the dose that saturates a face, whereas the calculation is for its best site. The 12 chances that H₂ or CH₄ reacts at a collision with a metal were 1.6 decades off, too high in 12, which passes (rev-vdW-DF2 was 1.0 decades off, too high in 10, and passes). The 43 full layers' densities were 27% off, which misses. On metals the outcome was right for 42 of 43 molecules that react on heating, and 18 of 27 that leave whole, which misses. Another 5 of its slowest cases hadn't ended. No rate was checked for a precursor of Mo, Ru or Hf, on a native oxide, or for any precursor on a layer.", "Four cases with cobalt's spin, three of them on its oxide, were repeated in VASP as r²SCAN+rVV10 single points. Of their 14 energies, 12 agree within 0.03 eV (by 1% of their mean size, on average). The other two are 0.4 and 1.1 eV higher in VASP (32% and 24%), which kept another spin in the first, and probably another electronic state in the second. Two repeats on the metal didn't finish.", "Outside the rates, energies are electronic ones, extrapolated to no smearing, with no zero-point, thermal or entropy terms and no spin–orbit coupling. They hold for this slab and coverage, and the slab's size wasn't varied for this case.", "The layer is one small, perfect patch, and its neighbours' rearranging adds noise to every energy. A molecule beside a gap, a step or an earlier loss may go much sooner. One that has made further bonds to the face or to its neighbours, which this layer leaves out, may go much later.", "These are calculated steps on ideal slabs, and no forecast of whether or where a film grows, even where the methods agree. A rule that we built on such steps called 22 of 50 published cases of selective deposition rightly (44%), where always saying “no selectivity” gets 25.", "On the cobalt oxide, rev-vdW-DF2 and optB88-vdW nearly close the slab's gap (to 0.1 and 0.2 eV, against 0.9 in r²SCAN+rVV10 and 2.6 in HSE06-D3(BJ)), so their values there deserve less trust. For two layers' loss by heat they put the products 0.4 to 1.1 eV (18 to 36%) below r²SCAN+rVV10's, where HSE06-D3(BJ) put them 0.3 eV above."], "doubts": ["A real native oxide is disordered, has the metal beneath it, and is closer to Co(OH)₂ and rock-salt CoO, whose Co has six bonds. Wurtzite stands in for those because a rock-salt slab had several orbital states within about 0.1 eV, between which repeated runs differed. No Hubbard U is applied to Co.", "Some of these results are doubtful; see the notes after them."], "binding": {"value": {"quantity": "adsorption energy, which is negative where it binds. With its sign turned it's the barrier to desorption, if none lies in the way of adsorption", "eV": {"r²SCAN+rVV10": -0.91, "HSE06-D3(BJ)": -0.9, "optB88-vdW": -0.8, "rev-vdW-DF2": -0.78}, "agreement": "The slab's 4 methods with dispersion agree on the sign, and span 0.13 eV, or 14% of r²SCAN+rVV10's value."}, "held_by": "1 bond between its O and the face's Co, 1 hydrogen bond between its H and the face's O and 1 hydrogen bond between its H and the face's N", "shortest_distances_Å": {"its O to the face's Co": 2.01, "its H to the face's O": 1.64, "its H to the face's N": 1.8}, "its_most_stretched_bond": "O–H, by 4%", "states": {"the surface alone": {"bonded_neighbours_Å": {"Co88": "O68 1.96, O69 1.99, O72 1.99, O105 2.06", "O105": "H106 0.96, Co85 2.02, Co88 2.06, Co84 2.19"}, "bader_charges_e": {"Co88": 1.28, "O105": -1.26}, "moments_muB": {"cell": 0.0, "Co96": -2.6, "Co88": 2.56, "Co84": -2.54, "Co93": 2.54}, "gap_eV": {"r²SCAN+rVV10": 0.93, "HSE06-D3(BJ)": 2.01}, "band_edges_from_the_vacuum_eV": {"r²SCAN+rVV10": {"highest_filled": -4.07, "lowest_empty": -3.14}, "HSE06-D3(BJ)": {"highest_filled": -4.6, "lowest_empty": -2.59}}, "dipole_e_Å": -0.66}, "the free molecule": {"bonded_neighbours_Å": {"O176": "H177 0.96, H178 0.96", "H178": "O176 0.96"}, "bader_charges_e": {"O176": -1.13, "H178": 0.57}, "homo_lumo_gap_eV": {"r²SCAN+rVV10": 7.22, "HSE06-D3(BJ)": 7.97}}, "the bound molecule": {"bonded_neighbours_Å": {"Co88": "O72 1.95, O68 1.96, O69 1.97, O176 2.01", "O105": "H106 0.97, Co85 2.01, Co84 2.07", "O176": "H177 1.00, H178 1.00, Co88 2.01", "H178": "O176 1.00"}, "bader_charges_e": {"Co88": 1.28, "O105": -1.26, "O176": -1.25, "H178": 0.64, "sum over the atoms from the gas": 0.0}, "moments_muB": {"cell": 0.0, "Co96": -2.61, "Co95": 2.55, "Co93": 2.54, "Co88": 2.53}, "gap_eV": {"r²SCAN+rVV10": 0.96, "HSE06-D3(BJ)": 2.03}, "dipole_e_Å": -0.74}}, "vibrations": {"method": "r²SCAN+rVV10, harmonic, with imaginary wavenumbers written as negative", "moving_atoms": "H4NO2", "zero_point_energy_less_the_reactants_eV": 0.11, "wavenumbers_per_cm": [3698, 3502, 3105, 3024, 1661, 1300, 1016, 954, 866, 739, 710, 606, 586, 534, 410, 379, 335, 283, 273, 209, 135]}, "positions_Å": "O68 3.19 -1.80 12.21; O69 4.81 0.98 12.35; O72 6.44 -2.03 12.36; Co84 1.68 -0.68 12.84; Co85 3.06 1.76 12.85; Co88 4.87 -0.94 12.77; O105 2.65 0.43 14.30; H106 2.03 0.67 15.01; O176 4.69 -1.09 14.77; H177 4.31 -2.00 14.91; H178 3.90 -0.47 14.86"}, "reactions": [{"sort": "the group's replacement by the co-reactant", "equation": "C₆H₆N* + H₂O → aniline + OH*", "reacting_bonds": {"where_the_path's_search_began": "at a Co atom bonded to one N and four O, for the first molecule that was tried", "bonds_to_form": ["H177–N150", "O176–Co93"], "bonds_to_break": ["O176–H177"], "bonds_free_to_break_or_stay": ["N150–Co89", "N150–Co93"]}, "outcome": "One saddle was found on the path. The product has a lower form, which a learned potential found and DFT relaxed, and the way to it wasn't calculated. DFT relaxed another start at this site to a minimum with the by-product still adsorbed, and that gives the products on the surface. This path wasn't joined to it.", "values": [{"quantity": "barrier, from the bound molecule to the highest saddle", "eV": {"r²SCAN+rVV10": 0.3, "HSE06-D3(BJ)": 0.37, "optB88-vdW": 0.22, "rev-vdW-DF2": 0.25}, "agreement": "The slab's 4 methods with dispersion span 0.15 eV, or 50% of r²SCAN+rVV10's value."}, {"quantity": "energy of the highest saddle, from the reactants apart", "eV": {"r²SCAN+rVV10": -0.61, "HSE06-D3(BJ)": -0.53, "optB88-vdW": -0.59, "rev-vdW-DF2": -0.53}, "agreement": "The slab's 4 methods with dispersion agree on the sign, and span 0.08 eV, or 13% of r²SCAN+rVV10's value."}, {"quantity": "reaction energy with all the products on the surface, from the reactants apart", "eV": {"r²SCAN+rVV10": -0.86, "HSE06-D3(BJ)": -0.77, "rev-vdW-DF2": -0.69}}, {"quantity": "reaction energy with the by-product in the gas, from the reactants apart", "eV": {"r²SCAN+rVV10": 0.29, "HSE06-D3(BJ)": 0.41, "optB88-vdW": 0.5, "rev-vdW-DF2": 0.37}, "agreement": "The slab's 4 methods with dispersion agree on the sign, and span 0.21 eV, or 72% of r²SCAN+rVV10's value."}, {"quantity": "the same, with the product in its settled form", "eV": {"r²SCAN+rVV10": -0.1, "HSE06-D3(BJ)": -0.04, "optB88-vdW": 0.13, "rev-vdW-DF2": -0.02}, "agreement": "The slab's 4 methods with dispersion disagree on the sign, and span 0.23 eV, about a value near zero."}, {"quantity": "desorption energy of the by-product, which includes the surface's relaxation afterwards, with no barrier searched for", "eV": {"r²SCAN+rVV10": 1.15, "HSE06-D3(BJ)": 1.18, "optB88-vdW": 1.3, "rev-vdW-DF2": 1.06}, "agreement": "The slab's 4 methods with dispersion agree on the sign, and span 0.24 eV, or 21% of r²SCAN+rVV10's value."}], "states": [{"state": "the path's start", "is": "a minimum", "energy_eV": -0.73, "lengths_Å": {"H177–N150": 1.69, "O176–Co93": 2.02, "O176–H177": 1.01, "N150–Co89": 1.93, "N150–Co93": 3.59}, "bonded_neighbours_Å": {"Co89": "O69 1.93, O73 1.95, O74 2.00, N150 1.93", "Co93": "O77 1.92, O78 1.95, O73 1.97, O176 2.02", "N150": "H157 1.02, C151 1.38, Co89 1.93", "O176": "H177 1.01, H178 1.01, Co93 2.02", "H177": "O176 1.01"}, "bader_charges_e": {"Co89": 1.24, "Co93": 1.27, "N150": -1.29, "O176": -1.27, "sum over the atoms from the gas": -0.02}, "moments_muB": {"cell": 0.0, "Co96": -2.59, "Co88": 2.55, "Co84": -2.54, "Co95": 2.53}, "gap_eV": {"r²SCAN+rVV10": 0.79, "HSE06-D3(BJ)": 1.77}, "dipole_e_Å": -0.81, "other_bonds_since_the_reactants": "Co93–O109 parted"}, {"state": "the saddle", "is": "a saddle", "energy_eV": -0.61, "lengths_Å": {"H177–N150": 1.22, "O176–Co93": 1.96, "O176–H177": 1.27, "N150–Co89": 2.02, "N150–Co93": 3.43}, "angles_deg": {"O176–H177–N150": 178, "Co89–N150–H177": 97, "Co93–N150–H177": 35, "H177–O176–Co93": 101, "N150–Co93–O176": 46}, "imaginary_wavenumber_per_cm": 503, "bonded_neighbours_Å": {"Co89": "O69 1.92, O73 1.94, O74 1.97, N150 2.02", "Co93": "O77 1.93, O176 1.96, O78 1.98, O73 1.98", "N150": "H157 1.02, H177 1.22, C151 1.41, Co89 2.02", "O176": "H178 0.98, Co93 1.96", "H177": "N150 1.22"}, "bader_charges_e": {"Co89": 1.24, "Co93": 1.28, "N150": -1.26, "O176": -1.25, "H177": 0.55}, "moments_muB": {"cell": 0.0, "Co96": -2.59, "Co88": 2.56, "Co84": -2.54, "Co95": 2.53}, "gap_eV": {"r²SCAN+rVV10": 0.76, "HSE06-D3(BJ)": 1.72}, "dipole_e_Å": -0.77, "other_bonds_since_the_reactants": "Co93–O109 parted"}, {"state": "the path's end", "is": "a minimum", "energy_eV": -0.63, "lengths_Å": {"H177–N150": 1.11, "O176–Co93": 1.93, "O176–H177": 1.45, "N150–Co89": 2.05, "N150–Co93": 3.43}, "bonded_neighbours_Å": {"Co89": "O69 1.92, O73 1.94, O74 1.96, N150 2.05", "Co93": "O176 1.93, O77 1.94, O73 1.99, O78 1.99", "N150": "H157 1.02, H177 1.11, C151 1.42, Co89 2.05", "O176": "H178 0.98, Co93 1.93", "H177": "N150 1.11"}, "bader_charges_e": {"Co89": 1.24, "Co93": 1.28, "N150": -1.24, "O176": -1.24, "H177": 0.53}, "moments_muB": {"cell": 0.0, "Co96": -2.59, "Co88": 2.56, "Co84": -2.54, "Co95": 2.53}, "gap_eV": {"r²SCAN+rVV10": 0.73, "HSE06-D3(BJ)": 1.69}, "dipole_e_Å": -0.75, "other_bonds_since_the_reactants": "Co93–O109 parted"}, {"state": "the surface after the step", "is": "a minimum", "lengths_Å": {"O176–Co93": 2.03}, "bonded_neighbours_Å": {"Co89": "O69 1.93, O73 1.94, O74 1.95, O176 2.01", "Co93": "O77 1.93, O73 1.98, O78 1.99, O176 2.03", "O176": "H178 0.97, Co89 2.01, Co93 2.03"}, "bader_charges_e": {"Co89": 1.25, "Co93": 1.29, "O176": -1.23}, "moments_muB": {"cell": 0.0, "Co96": -2.6, "Co88": 2.57, "Co84": -2.54, "Co95": 2.54}, "gap_eV": {"r²SCAN+rVV10": 0.97, "HSE06-D3(BJ)": 2.04}, "band_edges_from_the_vacuum_eV": {"r²SCAN+rVV10": {"highest_filled": -4.13, "lowest_empty": -3.16}, "HSE06-D3(BJ)": {"highest_filled": -4.64, "lowest_empty": -2.61}}, "dipole_e_Å": -0.68, "other_bonds_since_the_reactants": "Co89–O176 formed, and Co93–O109 parted"}, {"state": "the leaving gas", "is": "a molecule of C₆H₇N", "lengths_Å": {"H177–N150": 1.01}, "bonded_neighbours_Å": {"N150": "H157 1.01, H177 1.01, C151 1.39", "H177": "N150 1.01"}, "bader_charges_e": {"N150": -1.15, "H177": 0.39}, "homo_lumo_gap_eV": {"r²SCAN+rVV10": 4.29, "HSE06-D3(BJ)": 5.05}}, {"state": "the settled product", "bonded_neighbours_Å": {"Co89": "O69 1.93, O73 1.94, O74 1.97, O176 1.99", "Co93": "O77 1.93, O73 2.00, O176 2.00, O78 2.00", "O176": "H178 0.98, Co89 1.99, Co93 2.00"}, "bader_charges_e": {"Co89": 1.26, "Co93": 1.28, "O176": -1.26}, "moments_muB": {"cell": 0.0, "Co96": -2.62, "Co88": 2.61, "Co95": 2.54, "Co84": -2.53}, "gap_eV": {"r²SCAN+rVV10": 0.93, "HSE06-D3(BJ)": 2.17}, "dipole_e_Å": -0.66}, {"state": "the products together on the surface", "bonded_neighbours_Å": {"Co89": "O69 1.93, O73 1.94, O74 1.96, N150 2.13", "Co93": "O77 1.93, O73 1.95, O78 1.95, O176 2.02", "N150": "H157 1.03, H110 1.03, C151 1.44, Co89 2.13", "O176": "H178 0.96, Co93 2.02, Co96 2.16", "H177": "O109 0.96"}, "bader_charges_e": {"Co89": 1.23, "Co93": 1.25, "N150": -1.18, "O176": -1.25, "H177": 0.54}, "moments_muB": {"cell": 0.0, "Co88": 2.59, "Co95": 2.56, "Co96": -2.56, "Co84": -2.53}, "gap_eV": {"r²SCAN+rVV10": 1.03, "HSE06-D3(BJ)": 2.39}, "dipole_e_Å": -0.53}], "vibrations_at_its_top": {"method": "r²SCAN+rVV10, harmonic, with imaginary wavenumbers written as negative", "moving_atoms": "C6H10NO2", "zero_point_energy_less_the_reactants_eV": 0.03, "wavenumbers_per_cm": [3783, 3453, 3355, 3333, 3178, 3162, 3154, 3142, 3122, 1710, 1636, 1619, 1523, 1496, 1422, 1381, 1366, 1322, 1267, 1242, 1196, 1174, 1100, 1050, 1040, 1016, 991, 969, 945, 896, 844, 831, 786, 767, 717, 704, 691, 642, 632, 572, 542, 533, 485, 448, 420, 377, 347, 290, 273, 191, 173, 141, 104, 87, 62, 47, -490]}, "positions_Å": {"the saddle": "O69 4.88 0.94 12.14; O73 7.93 0.80 12.19; O74 6.34 3.58 12.23; O77 11.07 0.87 12.27; O78 9.39 3.75 12.30; Co89 6.41 1.75 12.96; Co93 9.49 1.85 12.81; N150 6.79 2.05 14.92; C151 6.39 1.31 16.04; C152 5.81 1.93 17.16; C153 5.55 1.20 18.31; C154 5.87 -0.15 18.39; C155 6.43 -0.77 17.28; C156 6.66 -0.06 16.11; H157 6.71 3.04 15.14; H158 5.60 2.99 17.12; H159 5.10 1.71 19.16; H160 5.68 -0.71 19.30; H161 6.68 -1.82 17.32; H162 7.12 -0.55 15.26; O176 9.27 1.81 14.76; H177 8.01 1.94 14.86; H178 9.34 0.84 14.92", "the surface after the step": "O69 4.91 0.97 12.20; O73 7.91 0.65 11.99; O74 6.39 3.64 12.23; O77 10.94 0.90 12.27; O78 9.42 3.71 12.29; Co89 6.56 1.78 12.79; Co93 9.31 1.79 12.81; O176 7.91 2.14 14.24; H178 8.03 1.37 14.81"}}], "notes_on_the_results": {"doubts": ["The face has rearranged under the bound molecule, in that 1 of its Co–O bonds parted. The binding includes that, and no barrier to it was searched for."]}, "run_times": ["r²SCAN+rVV10 relaxation in our DFT code, with the learned potential PET-MAD, given Zn for Co, choosing the steps (175 atoms): 49 s on one H200.", "r²SCAN+rVV10 single point in our DFT code, with a search for lower electronic states, 17 runs (164 to 178 atoms): 433 to 1,169 s each on 16 vCPUs (AMD EPYC, Intel Xeon).", "r²SCAN+rVV10 relaxation of a molecule in our DFT code, with the learned potential PET-MAD choosing the steps, 3 runs (3 to 14 atoms): 14 to 46 s each on 8 vCPUs (AMD EPYC, Intel Xeon).", "r²SCAN+rVV10 single point of a molecule in our DFT code, with a search for lower electronic states, 3 runs (3 to 14 atoms): 15 to 75 s each on 8 vCPUs (AMD EPYC, Intel Xeon).", "search for the step's paths with the learned potential PET-MAD and D3(BJ) (178 atoms): 9,327 s on 32 vCPUs (AMD EPYC).", "r²SCAN+rVV10 search for saddles and their ends in our DFT code, with the learned potential PET-MAD, given Zn for Co, choosing the steps, 2 runs (178 atoms): 2,621 to 3,544 s each on 16 vCPUs (AMD EPYC, Intel Xeon).", "r²SCAN+rVV10 relaxation in our DFT code, with the learned potential PET-MAD, given Zn for Co, choosing the steps, 10 runs (164 to 178 atoms): 602 to 996 s each on 16 vCPUs (AMD EPYC, Intel Xeon).", "anneals by molecular dynamics, and relaxations with a learned potential, and not DFT, 2 runs (164 atoms): 17 to 18 s each on one shared H100.", "rev-vdW-DF2 single point of a molecule in our DFT code, with a search for lower electronic states, 3 runs (3 to 14 atoms): 9 to 81 s each on 8 vCPUs (AMD EPYC, Intel Xeon).", "optB88-vdW single point of a molecule in our DFT code, with a search for lower electronic states, 3 runs (3 to 14 atoms): 16 to 87 s each on 8 vCPUs (AMD EPYC, Intel Xeon).", "HSE06-D3(BJ) single point of a molecule in our DFT code, with a search for lower electronic states, 3 runs (3 to 14 atoms): 10 to 84 s each on 8 vCPUs (AMD EPYC, Intel Xeon).", "rev-vdW-DF2 single point in our DFT code, with a search for lower electronic states, 3 runs (164 to 178 atoms): 280 to 345 s each on 16 vCPUs (AMD EPYC, Intel Xeon).", "optB88-vdW single point in our DFT code, with a search for lower electronic states, 3 runs (164 to 178 atoms): 248 to 523 s each on 16 vCPUs (AMD EPYC, Intel Xeon).", "HSE06-D3(BJ) single point in our DFT code, with a search for lower electronic states (175 atoms): 66 s on one H200.", "rev-vdW-DF2 single points on 4 structures in our DFT code, with a search for lower electronic states, 2 runs (178 atoms): 794 to 2,359 s each on 16 vCPUs (AMD EPYC, Intel Xeon).", "optB88-vdW single points on 4 structures in our DFT code, with a search for lower electronic states, 2 runs (178 atoms): 783 to 1,155 s each on 16 vCPUs (AMD EPYC).", "HSE06-D3(BJ) single points on 4 structures in our DFT code, with a search for lower electronic states, 2 runs (178 atoms): 6,678 to 10,194 s each on 16 vCPUs (AMD EPYC).", "HSE06-D3(BJ) single point in our DFT code, with a search for lower electronic states, 2 runs (164 to 178 atoms): 2,319 to 3,136 s each on 16 vCPUs (AMD EPYC, Intel Xeon).", "r²SCAN+rVV10 force constants by finite differences in our DFT code, 14 runs (164 to 178 atoms): 832 to 6,768 s each on 16 vCPUs (AMD EPYC, Intel Xeon).", "r²SCAN+rVV10 force constants by finite differences in our DFT code, 2 runs (3 to 14 atoms): 57 to 2,854 s each on 8 vCPUs (AMD EPYC, Intel Xeon)."]}